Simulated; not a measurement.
{"material": "A free film of polar orthorhombic (Pca2₁) HfO2 with (010) faces, 6 layers of cations thick, at its crystal's own lattice, with 3 × (H2O taken up) on each face of the cell", "series": ["A free film of polar orthorhombic (Pca2₁) HfO2 with (010) faces, 6 layers of cations thick, at its crystal's own lattice, with both faces ended alike. What changes is the ending.", "A free film of HfO2 with faces that come from the fluorite cube's {100}, 6 layers of cations thick, at its crystal's own lattice, with 3 × (H2O taken up) on each face of the cell. What changes is the phase and its face.", "A free film of polar orthorhombic (Pca2₁) HfO2 with (010) faces, 6 layers of cations thick, at its crystal's own lattice, with n × (H2O taken up) on each face of the cell. What changes is the number n.", "A free film of a compound in the phase polar orthorhombic (Pca2₁) with (010) faces, 6 layers of cations thick, at its crystal's own lattice, with 3 × (H2O taken up) on each face of the cell. What changes is the compound."], "method": "Plane-wave PAW DFT in VASP 6.6.1, with static nuclei and a 600 eV cutoff, on a neutral periodic film of Hf12O30H12 with 14 Å of vacuum and a dipole correction. It was cut from the crystal's r²SCAN+rVV10 structure (indexed on a cell of 5.225, 5.015 and 5.038 Å at 90.0°, 90.0° and 90.0°), with a face of 5.038 × 5.225 Å at 90.0°. Energies are on a 2×2 k-mesh that is shifted off Γ. Levels are on a 2×2 one with Γ, which can miss a band's edge, and so are HSE06's energies, as differences from r²SCAN+rVV10's. One-shot HSE06 is HSE06's energy and levels on r²SCAN+rVV10's orbitals, without self-consistency. There is no vibrational energy, substrate or electrode. The learned potential PET-MAD, with an electrostatic term of ours, relaxed 860 arrangements of a face on 2 cuts of the crystal, with the inside held, and then 64 whole films. It also relaxed 5 starts made from the forms that like films take at another thickness or strain, in a smaller cell or in a like compound. With steps from PET-MAD, r²SCAN+rVV10 relaxed 7 structures, and this is the lowest that keeps the phase. The others ended +0.03, +0.05, +0.20, +0.25, +0.26 and +0.26 eV from it. No larger cell was searched, and no other phase unless this film or a like one fell into it. Every atom was free, with no symmetry. The other functionals' values are single points on that structure and on its crystal's. By our own marks, a film keeps its phase if at most a twentieth of its middle layers' bonds break, as few are new, and as vectors they lie within 0.35 Å of the crystal's on average. A bond that moves by over 1.2 Å counts as broken.", "known_errors": ["r²SCAN+rVV10's adsorption energies of water, with no vibrations, against 10 heats measured on oxides' powders: 39% off on average (our mark is 25%), and 10 are too large in size; the changes between them are 59% off (mark 50%), and 26 of 33 go the right way. This missed our marks.", "r²SCAN+rVV10's adsorption energies of water and ammonia, with no vibrations, against 6 from thermal desorption off single faces of TiO2 and MgO: 24% off on average (our mark is 25%), and 5 are too large in size; the changes between them are 40% off (mark 50%), and 6 of 6 go the right way. This met our marks.", "r²SCAN+rVV10's surface energies with water, against 7 measured on powders: 62% off on average (our mark is 25%), and 0 are too large in size; the changes between them are 92% off (mark 50%), and 13 of 17 go the right way. This missed our marks.", "The crystals' ionisation energies in HSE06, one-shot or self-consistent, against 9 from photoemission on oxides and GaN: 7% off on average (our mark is 10%), and 3 are too large in size; the changes between them are 71% off (mark 50%), and 24 of 27 go the right way. This missed our marks.", "A search with twice the effort, from another seed, found a lower form, by over 0.02 J/m², in 3 of 34 films with an ending or moved ions that keep their phase. The largest gain was 0.09 J/m², or 8% of their mean surface energy.", "The records give the forms so found, but a film with no such start may have missed as much.", "With hydrogen on the faces, the levels depend on which of several nearly tied arrangements is lowest. In 33 of our first 94 watered films with several forms, those within 0.1 eV of each other differed by over 0.5 eV in the vacuum's step, and by up to 1.9 eV, or 30% of an ionisation energy.", "In PBEsol, Quantum ESPRESSO's energies for each area differ from VASP's by 1.1% on average, in 82 of our bare films.", "On average over the 348 of our bare HfO2 films that had both, one-shot HSE06 differs from self-consistent HSE06 by 0.3% in the energy for each area, +0.05 eV (+0.6%) in the ionisation energy and +0.13 eV (+2.5%) in the gap.", "Another code, our DFT code, with its own PAW files, puts the polar, antipolar and tetragonal crystals' r²SCAN+rVV10 energies over the monoclinic's within 2.1 meV per cation of VASP's, and within 3.5%."], "doubts": ["Some of these results are doubtful; see the notes after them."], "thickness_at_the_crystal's_density_nm": 1.5, "r²SCAN+rVV10_phase": "Of the 40 bonds that its middle has as cut, it has broken 0, and it has made 0 new. As vectors they lie 0.03 Å from the crystal's. The coordination there is 6.8. So it keeps its phase.", "energies": {"about": "The film's energy over that of its crystal and the gases, for the area of its two faces, so it's their mean. The cell takes up 6 H2O, as free molecules at 0 K.", "surface_energy_J_per_m2": {"r²SCAN+rVV10": -0.552, "r²SCAN": -0.526, "PBEsol": -0.589, "LDA": -1.07, "one-shot HSE06": -0.332, "HSE06": -0.341}, "the_compound's_usual_phase": "monoclinic (P2₁/c)", "the_film's_energy_over_that_phase's_crystal_and_the_gases_meV_per_cation": {"r²SCAN+rVV10": -106.5, "r²SCAN": -82.3, "PBEsol": -101.2, "LDA": -244.3, "one-shot HSE06": -19.2, "HSE06": -21.0}, "its_own_crystal's_part_of_that_meV_per_cation": {"r²SCAN+rVV10": 44.8, "r²SCAN": 61.7, "PBEsol": 60.0, "LDA": 48.6, "one-shot HSE06": 71.9, "HSE06": 72.4}, "coverage": "11.40 × (H2O taken up) per nm²", "energy_of_the_change_from_the_bare_film_eV": {"for": "each (H2O taken up)", "r²SCAN+rVV10": -1.578, "r²SCAN": -1.427, "PBEsol": -1.371, "LDA": -1.753, "one-shot HSE06": -1.241, "HSE06": -1.243, "methods_agree_on_the_sign": "yes"}}, "r²SCAN+rVV10_stress": {"about": "The film's stress beyond its crystal's, as the mean of its two faces. It's positive where a face would shrink, and x is along the cell's first axis.", "surface_stress_N_per_m": {"xx": -1.6, "yy": -1.01, "xy": -0.29}}, "r²SCAN+rVV10_polarisation": {"cations'_mean_shift_against_the_anions_along_x_y_and_the_normal_A": {"in_the_crystal": [-0.287, 0.0, 0.0], "in_the_film's_middle": [-0.299, 0.001, 0.0]}, "about_that_shift": "The film's is the crystal's, plus the mean change in each middle cation's offset from the centre of the 8 anions that are its nearest in the unstrained crystal.", "that_shift_in_the_middle_along_the_crystal's_as_percent_of_it": 104}, "levels_eV": {"the_top's_vacuum_over_the_bottom's": {"r²SCAN+rVV10": 0.04, "r²SCAN": 0.04, "PBEsol": 0.04, "LDA": 0.04, "HSE06": 0.04}, "about_the_edges": "Against the vacuum beside each face. The film's own edges are its last filled and first empty levels, wherever in the film they lie. The crystal's edges are those of the bulk, placed by the mean potential at the middle layers' cations, so they leave out surface states and confinement.", "the_film's_own_edges": {"r²SCAN+rVV10": {"top": {"ionisation_energy": 6.51, "electron_affinity": 1.47}, "bottom": {"ionisation_energy": 6.47, "electron_affinity": 1.43}, "gap": 5.04}, "one-shot HSE06": {"top": {"ionisation_energy": 7.28, "electron_affinity": 0.97}, "bottom": {"ionisation_energy": 7.24, "electron_affinity": 0.93}, "gap": 6.31}, "HSE06": {"top": {"ionisation_energy": 7.33, "electron_affinity": 1.11}, "bottom": {"ionisation_energy": 7.29, "electron_affinity": 1.07}, "gap": 6.22}}, "the_crystal's_edges": {"r²SCAN+rVV10": {"top": {"ionisation_energy": 6.46, "electron_affinity": 1.45}, "bottom": {"ionisation_energy": 6.42, "electron_affinity": 1.41}, "gap": 5.01}, "one-shot HSE06": {"top": {"ionisation_energy": 7.22, "electron_affinity": 0.94}, "bottom": {"ionisation_energy": 7.17, "electron_affinity": 0.9}, "gap": 6.27}, "HSE06": {"top": {"ionisation_energy": 7.27, "electron_affinity": 1.08}, "bottom": {"ionisation_energy": 7.22, "electron_affinity": 1.04}, "gap": 6.18}}, "change_in_the_crystal's_ionisation_energy_from_the_bare_film_as_the_faces'_mean": {"r²SCAN+rVV10": -1.41, "one-shot HSE06": -1.42, "HSE06": -1.36, "methods_agree_on_the_sign": "yes"}}, "r²SCAN+rVV10_structure": {"about": "Coordinations are Hoppe's effective ones, with their weighted bond lengths. An anion's charge is Bader's, with its hydrogens'. A face's anions are those down to 1.2 Å under its outer layer of cations.", "space_group_within_0.05_A": "P1", "its_cut_leaves_two_like_faces": true, "the_crystal": {"coordination": 6.8, "bond_A": 2.131, "bader_charge_e": 2.66, "anions": ["4 O on 3 cations at 2.10 Å, -1.32 e", "4 O on 4 cations at 2.17 Å, -1.34 e"]}, "layers_of_cations_from_the_top": {"coordination": [6.8, 6.8, 6.8, 6.8, 6.8, 6.8], "bond_A": [2.125, 2.131, 2.132, 2.133, 2.131, 2.125], "bader_charge_e": [2.66, 2.66, 2.66, 2.66, 2.66, 2.66]}, "spacings_between_them_A": [2.291, 2.686, 2.321, 2.686, 2.291], "their_changes_from_the_crystal's_percent": [-1.6, 0.0, -0.3, 0.0, -1.6], "each_face's_anions_and_any_foreign_ones_inside": {"top": ["2 O on 4 cations at 2.16 Å, -1.33 e", "2 OH on 1 cation at 2.02 Å, -0.66 e", "2 OH on 2 cations at 2.14 Å, -0.68 e", "1 OH2 on 0 cations, -0.00 e"], "bottom": ["2 O on 4 cations at 2.16 Å, -1.33 e", "2 OH on 1 cation at 2.02 Å, -0.66 e", "2 OH on 2 cations at 2.14 Å, -0.68 e", "1 OH2 on 0 cations, -0.00 e"]}, "cell_A": [[5.038, 0.0, 0.0], [0.0, 5.225, 0.0], [0.0, 0.0, 34.0]], "fractional_positions": {"H": "0.2066 0.0013 0.7945; 0.9697 0.9743 0.7655; 0.2549 0.5111 0.7561; 0.5921 0.1994 0.7429; 0.2795 0.9062 0.7317; 0.7791 0.5177 0.7292; 0.7782 0.0173 0.2712; 0.2790 0.4044 0.2687; 0.5916 0.6975 0.2576; 0.2530 0.0079 0.2444; 0.9672 0.4699 0.2351; 0.2014 0.4938 0.2055", "O": "0.1186 0.8782 0.7780; 0.3133 0.3983 0.7353; 0.7568 0.1139 0.7347; 0.8384 0.6115 0.7065; 0.3205 0.8799 0.7038; 0.9754 0.2229 0.6540; 0.4772 0.2535 0.6540; 0.9736 0.7439 0.6406; 0.4742 0.7306 0.6404; 0.5998 0.1145 0.5854; 0.1003 0.3595 0.5854; 0.1005 0.8592 0.5625; 0.6009 0.6148 0.5624; 0.9807 0.2246 0.5066; 0.4804 0.2496 0.5066; 0.9805 0.7245 0.4940; 0.4804 0.7496 0.4939; 0.6007 0.1143 0.4381; 0.1000 0.3586 0.4379; 0.0999 0.8589 0.4151; 0.5992 0.6138 0.4151; 0.4734 0.2294 0.3601; 0.9729 0.2428 0.3599; 0.9746 0.7216 0.3465; 0.4765 0.7523 0.3465; 0.3200 0.3781 0.2966; 0.8374 0.1099 0.2941; 0.7563 0.6118 0.2657; 0.3123 0.8959 0.2653; 0.1153 0.3727 0.2225", "Hf": "0.7141 0.9573 0.6810; 0.2175 0.5172 0.6805; 0.2282 0.0197 0.6135; 0.7297 0.4551 0.6133; 0.7310 0.9540 0.5344; 0.2311 0.5205 0.5344; 0.2310 0.0202 0.4661; 0.7308 0.4538 0.4661; 0.7291 0.9542 0.3872; 0.2276 0.5188 0.3870; 0.2167 0.0158 0.3200; 0.7134 0.4560 0.3195"}}, "notes_on_the_results": {"doubts": ["The bare film that its change counts from is only metastable, 0.44 J/m² over one that has left the phase, in r²SCAN+rVV10.", "Some of its molecules are on no cation, and can turn at little cost, so its levels and the vacuum's step are those of just one of many nearly tied arrangements."]}, "run_times": ["a crystal's r²SCAN+rVV10 relaxation in VASP, with steps from PET-MAD (12 atoms): 430 s on 8 vCPUs (AMD EPYC).", "a search of the faces with the learned potential PET-MAD, 7 runs (36 to 54 atoms): 121 to 475 s each on 16 vCPUs (AMD EPYC, Intel Xeon).", "a film's r²SCAN+rVV10 relaxation in VASP, with steps from PET-MAD, 17 runs (36 to 54 atoms): 285 to 1,756 s each on 16 vCPUs (AMD EPYC, Intel Xeon).", "relaxations with the learned potential PET-MAD, 11 runs (36 to 54 atoms): 25 to 92 s each on 8 vCPUs (AMD EPYC, Intel Xeon).", "a film's single points in VASP, in r²SCAN+rVV10, r²SCAN, PBEsol and the LDA, with Bader's charges by critic2, 2 runs (36 to 54 atoms): 494 to 584 s each on 16 vCPUs (AMD EPYC, Intel Xeon).", "a film's one-shot HSE06 single point in VASP, after one in r²SCAN+rVV10, 2 runs (36 to 54 atoms): 344 to 719 s each on 16 vCPUs (AMD EPYC, Intel Xeon).", "a film's HSE06 single point in VASP, after one in r²SCAN+rVV10, 2 runs (36 to 54 atoms): 1,395 to 2,429 s each on 32 vCPUs (Intel Xeon).", "a crystal's single points in VASP, in r²SCAN+rVV10, r²SCAN, PBEsol and the LDA, with Bader's charges by critic2, 2 runs (12 atoms): 212 to 257 s each on 8 vCPUs (AMD EPYC).", "a crystal's one-shot HSE06 single point in VASP, after one in r²SCAN+rVV10, 3 runs (12 atoms): 124 to 157 s each on 8 vCPUs (AMD EPYC).", "a crystal's HSE06 single point in VASP, after one in r²SCAN+rVV10 (12 atoms): 361 s on 16 vCPUs (AMD EPYC).", "a crystal's HSE06 single point in VASP, after one in r²SCAN+rVV10, 2 runs (12 atoms): 583 to 599 s each on 32 vCPUs (AMD EPYC).", "a crystal's r²SCAN+rVV10 relaxation in VASP, with steps from PET-MAD (12 atoms): 473 s on 16 vCPUs (AMD EPYC).", "a crystal's single points in VASP, in r²SCAN+rVV10, r²SCAN, PBEsol and the LDA, with Bader's charges by critic2 (12 atoms): 176 s on 16 vCPUs (AMD EPYC).", "a film's r²SCAN+rVV10 single point in VASP, as a triplet (36 atoms): 1,358 s on 16 vCPUs (AMD EPYC).", "a molecule's r²SCAN+rVV10 relaxation in VASP, and its single points in the other functionals (3 atoms): 457 s on 16 vCPUs (AMD EPYC)."]}